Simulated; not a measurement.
{"formula": "ScAu2", "space_group": "I4/mmm", "property": "surface energy and work function", "of": {"face": "(1 0 1)", "terminations": ["half a plane of Au, with Au at 1.07 Å beneath it as cut", "half a plane of Au, with Sc at 1.11 Å beneath it as cut"]}, "method": {"name": "r²SCAN on a slab", "program": "dft", "known_error": "In our r²SCAN tests, work functions were 0.2 eV too low on average and up to 0.7 (37 faces of 16 crystals), and five elements' mean surface energies within 21% of measurement; compounds' are untested."}, "notes": ["The surface stress is rough: in our test on one face of a metal, it went from 0.8 to 1.9 N/m with the mesh and the thickness.", "The cut leaves half of one plane on each side, and a face that ends in a whole plane can have very different values.", "The cut breaks 26.9 Sc–Au (2.88 to 2.95 Å), 14.9 Au–Au (2.86 to 2.93 Å) and 6.0 Sc–Sc (3.54 Å) bonds per nm², for the two new faces together.", "The slab's two sides differ, so its energy and stress are their means, and any pair of numbers is in the order of the terminations.", "The slab is bare and stoichiometric. A learned potential (PET-OMat) chose its cut and starting positions, from which r²SCAN relaxed it, with its middle held. A reconstruction may have been missed, and no other thickness was tried.", "The values leave out spin–orbit coupling."], "structure": {"cell": {"a": 3.542, "c": 8.757}, "sites": [["Sc", "2a", 0, 0, 0], ["Au", "4e", 0, 0, 0.3368]], "relaxed_in": "r²SCAN", "starting_structure": "a calculated one from the Materials Project", "slab": {"atoms": 30, "thickness_A": 16.4, "surface_cell": {"a": 5.04, "b": 7.08, "gamma": 69.4}}}, "values": {"mean_surface_energy_J_per_m2": 1.65, "work_function_eV": [4.5, 4.16], "mean_tensile_surface_stress_averaged_over_directions_N_per_m": 1.0, "outer_atoms_move_out_from_slab_middle_A": [{"Au": -0.19}, {"Au": -0.12}]}, "ground_state": {"method": "r²SCAN", "program": "dft", "energy_above_hull_meV_per_atom": 0, "magnetic_order": "none"}, "notes_on_the_results": {"notes": ["Another cut of this face gives 1.68 J/m², as the mean of its two sides.", "Another cut of this face gives 1.7 J/m²."]}, "run_times": {"this_property": ["The learned potential PET-OMat, first guess at the structure, which DFT may not use (3 atoms): 12 s on 4 vCPUs (AMD EPYC).", "The learned potential PET-OMat, screening and relaxations of candidate slabs, 3 runs (at most 112 atoms): from 31 s (1 face) to 71 s (12 faces) on 16 vCPUs (AMD EPYC), summing to 2.3 min.", "r²SCAN relaxation in a fixed cell, 5 runs (cell with vacuum): from 10 s (12 atoms, 121 k-points, 4 steps) to 2.4 min (30 atoms, 48 k-points, 6 steps) on 16 vCPUs (AMD EPYC), summing to 3.8 min.", "r²SCAN single point, 5 runs: from 17 s (18 atoms, 121 k-points, cell with vacuum) to 1.9 min (30 atoms, 88 k-points, cell with vacuum) on 16 vCPUs (AMD EPYC), summing to 3.8 min.", "r²SCAN single point, 4 runs: from 20 s (3 atoms, 3,146 k-points) to 32 s (3 atoms, 5,120 k-points) on 4 vCPUs (AMD EPYC), summing to 1.8 min.", "Together these used 2.8 vCPU-hours.", "These runs were for 5 cuts of its faces together."]}}